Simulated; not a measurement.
{"title": "First ligand exchange, on α-cristobalite SiO₂(101) with 4.9 single silanols per nm²: Al₂Me₆ binds at O–H and loses Me as CH₄", "sort": "first ligand exchange", "process": "Steps of this sort occur in a precursor's half-cycle of atomic layer deposition. These molecules and this surface are one of many combinations that were calculated for comparison, and need not be a working process.", "equation": "O–H* + Al₂Me₆ → O–Al₂Me₅* + CH₄", "notation": "A star marks what is bound to the surface. Me is methyl.", "surface": "α-cristobalite SiO₂(101) with 4.9 single silanols per nm²", "molecules": ["Al₂Me₆, trimethylaluminium dimer", "CH₄, methane"], "series": [{"series": "on several surfaces: Al₂Me₆ binds at X–H and loses Me as CH₄", "what_changes": "the surface", "here": "α-cristobalite SiO₂(101) with 4.9 single silanols per nm²"}, {"series": "on α-cristobalite SiO₂(101) with 4.9 single silanols per nm²: Al₂L₆ binds at O–H and loses L as HL", "what_changes": "the ligand L", "here": "Me"}, {"series": "on α-cristobalite SiO₂(101) with 4.9 single silanols per nm²: a precursor of Al binds at O–H and loses Me as CH₄", "what_changes": "the rest of the precursor", "here": "Al₂Me₆"}], "method": {"slab": "The slab was cut from the bulk crystal, with two sheets of tetrahedra. Its lowest layers are held at the bulk's places, and their cut bonds are capped with H. Its top was annealed with the learned potential PET-MAD-S 1.6, and r²SCAN+rVV10 then chose among several forms. The cell has r²SCAN+rVV10's own lattice constants. For this record DFT relaxed all but the 40 held atoms of the slab's 112 (Si₃₂H₁₆O₆₄), in a periodic cell of 12.86 by 12.86 Å at 99° (1.63 nm²) that is 27.5 Å high. Any DFT that went into making the slab beforehand, as for its lattice constants, was done in our DFT code, another plane-wave PAW code.", "dft": "Plane-wave PAW DFT in VASP 6.6.1, with a cutoff of 500 eV, the Γ point alone, Gaussian smearing of 0.01 eV and a dipole correction. Each gas is one molecule in a box, at the same cutoff. The PAW datasets are VASP's Al, C_GW_new, H_GW, O_GW_new and Si, whose projectors are applied in real space on slabs. Structures were converged on r²SCAN+rVV10's own forces, to 0.03 eV/Å unless a doubt says otherwise, by our optimiser, in which a learned potential only chooses the next point. Each energy is then a single point from a fresh start, with its total moment held at a whole number. Where a closed shell on a slab had orbitals that polarise easily, or a narrow gap, a start with opposed moments was tried too, and a triplet if that won, if the gap was narrow or, in r²SCAN+rVV10, if one atom had filled and empty levels close together. A molecule with a small gap was tried at other total moments. Other methods began from r²SCAN+rVV10's moments, and on a slab kept an open shell's total. The lowest state is given, and that search can miss a lower one. The values in HSE06-D3(BJ), rev-vdW-DF2 and RPBE are such single points on r²SCAN+rVV10's structures, and not those methods' own minima or saddles. RPBE has no dispersion term, so can put a state that dispersion binds, as it does a large adsorbed molecule, far too high. Short launches in RPBE start each run, seed its spins, and print the charges of r²SCAN+rVV10's orbitals, which they then hold still. Their energies and forces, of which VASP can warn, aren't used.", "search": "Paths were searched with the potential PET-MAD (PET-MAD-S 1.6, learned from r²SCAN without spin), with D3(BJ) added. From 16 choices of reacting atoms it relaxed 224 poses with the bonds half made, tried to climb from 32 of them to saddles, and drove the bonds from 20 other starts, and found 13 paths, repeats included. The choices were of these sorts: at an OH bonded to one Si, with that group's own hydrogen; at an OH bonded to one Si, with the proton of a neighbour, an OH bonded to one Si; at an OH bonded to one Si, with that group's own hydrogen, from a start that also touches an OH bonded to one Si. A second learned potential made 165 further searches for saddles and relaxed 200 poses of the adsorbed gas. The path that is given began as the second potential's proposal. 8 of the lowest paths were then tried in DFT. The record gives one that runs downhill from the gas if there is one, and otherwise the lowest, preferring those without side reactions. Each saddle has a negative curvature in DFT, and was followed down on both sides. A lower path, or another reaction altogether, may exist. Any barrier between the gas and the path's start wasn't searched for in DFT.", "clusters": "A value “on a cluster” is the slab's in HSE06-D3(BJ), plus the named method's less HSE06-D3(BJ)'s on C6H26Al2O2Si2, which is cut from each structure around the reacting atoms, with H on its 6 cut bonds. A gas is its own cluster. Those runs are PySCF's, all-electron and scalar-relativistic (X2C), with density fitting and no counterpoise correction. The functionals are in x2c-TZVPPall with added diffuse functions, and the VV10 and rVV10 terms are evaluated on densities that were converged without them. Whatever the cluster leaves out, such as most of a molecule's binding by dispersion, stays the hybrid's. As a test of the cut, the change from r²SCAN+rVV10 to HSE06-D3(BJ) in the barrier differs by 0.03 eV between cluster and slab, or 6% of that value. In six other cases, ωB97M-V's values on a cluster lay a mean 0.07 eV (6%) from its values on the whole slab in our DFT code, mostly binding more, and 0.19 eV (25%) for one adsorption.", "zero_point_terms": "They are harmonic, from the vibrations of 17 atoms at and around the reacting bonds, with all the others held. Each is for r²SCAN+rVV10's own states, and needn't suit a method whose value is between others. None is given for a value whose free molecule isn't wholly among those atoms. DFT's are from central differences of 0.03 Å, which soften the turning of an X–H, so that a free H₂'s or HF's reads up to about 200i cm⁻¹. "}, "known_errors": ["This sort of step missed our check against measurements. Against 4 measured apparent activation energies, of silanes with silica's OH and of water with Al–CH₃, with zero-point terms added, r²SCAN+rVV10 was off by 0.27 eV on average (31% of their mean size), and too low in 2. On the same structures the error was 0.26 eV (30%) in HSE06-D3(BJ), 0.28 eV (33%) in rev-vdW-DF2, 0.48 eV (56%) in RPBE. Of 5 differences over 0.3 eV between those cases, r²SCAN+rVV10 had the right sign in 3, and was off by 0.45 eV (55%) on average. One reference was measured in supercritical CO₂, and one is our slope through two measured rates. No barrier of a metal precursor, or on a nitride, was checked. As a rough test of energies, one molecule's ligand exchanges in r²SCAN+rVV10 released this share of a whole cycle's measured heat, which includes the film's condensation: 72% for Al₂O₃. These checks, and any counts of repeated searches, are from calculations in our DFT code, another code. On our DFT code's structures for 81 cases, VASP's barriers and energies differed from that code's by a mean 0.016 eV in r²SCAN+rVV10 (1.4% of their mean size), by 0.009 eV or less in HSE06-D3(BJ) and RPBE (under 1%), and by 0.031 eV in rev-vdW-DF2 (3%). In the 38 quickest of 64 cases that were repeated whole, r²SCAN+rVV10's values differed by a median 0.013 eV (1%). But three of those searches ended with another path or site, and had values up to fourfold, or 1.5 eV, apart.", "In 97 random steps of this kind, searched with one potential, a second search with twice the tries found a path more than 0.1 eV lower, or one with no barrier, in 16, where barriers averaged 0.9 eV. Three slower ones hadn't ended, and neither search can find a mechanism that wasn't among its routes.", "In our DFT code, a finer k-mesh moved barriers and reaction energies by under 0.01 eV on average (under 1%), and by 0.17 eV at most.", "Energies are electronic ones, extrapolated to no smearing, with no zero-point, thermal or entropy terms and no spin–orbit coupling. They hold for this slab and coverage, and the slab's size wasn't varied for this case."], "reacting_bonds": {"site_and_mechanism": "at an OH bonded to one Si, with the proton of a neighbour, an OH bonded to one Si", "bonds_to_form": ["H109–C122", "Al113–O98"], "bonds_to_break": ["O105–H109", "Al113–C122"], "pairs_that_the_search_drew_together": ["H102–O105"], "bonds_free_to_break_or_stay": ["Al126–C122", "O98–H102"]}, "outcome": "Two saddles were found on the path.", "values": [{"quantity": "barrier", "definition": "The energy of saddle 1 less that of the adsorbed complex. It's the path's largest rise from a minimum to a later saddle. The path itself starts 0.09 eV above the latter, and no barrier between those two was calculated. In ωB97M-V on a cluster, another of the path's saddles or minima gives a larger value, which is the one given.", "eV": {"r²SCAN+rVV10": 0.5, "HSE06-D3(BJ)": 0.56, "rev-vdW-DF2": 0.53, "RPBE": 0.84, "ωB97M-V on a cluster": 0.65}, "agreement": "The slab's 3 methods with dispersion span 0.06 eV, or 12% of r²SCAN+rVV10's value.", "zero_point_term_to_add_eV": {"r²SCAN+rVV10": -0.02}}, {"quantity": "saddle's energy from the gas", "definition": "The energy of saddle 1 less that of the reactants apart. It's negative where the saddle lies below the gas's level. In ωB97M-V on a cluster, another of the path's saddles or minima gives a larger value, which is the one given.", "eV": {"r²SCAN+rVV10": -0.17, "HSE06-D3(BJ)": -0.19, "rev-vdW-DF2": -0.05, "RPBE": 1.15, "ωB97M-V on a cluster": -0.19}, "agreement": "The slab's 3 methods with dispersion agree on the sign, and span 0.14 eV, or 82% of r²SCAN+rVV10's value. RPBE, without dispersion, has the opposite sign to r²SCAN+rVV10."}, {"quantity": "reverse barrier", "definition": "The energy of saddle 1 less that of the path's end. It's the largest such rise on the way back from the path's end. In ωB97M-V on a cluster, another of the path's saddles or minima gives a larger value, which is the one given.", "eV": {"r²SCAN+rVV10": 2.45, "HSE06-D3(BJ)": 2.48, "rev-vdW-DF2": 2.42, "RPBE": 2.41, "ωB97M-V on a cluster": 2.58}, "agreement": "The slab's 3 methods with dispersion span 0.06 eV, or 2% of r²SCAN+rVV10's value.", "zero_point_term_to_add_eV": {"r²SCAN+rVV10": -0.04}}, {"quantity": "largest rise", "definition": "Each method's own largest rise from one state to a later one, between the reactants and the products, among the states that it calculated. In r²SCAN+rVV10 it's from the adsorbed complex to saddle 1.", "eV": {"r²SCAN+rVV10": 0.5, "HSE06-D3(BJ)": 0.56, "rev-vdW-DF2": 0.53, "RPBE": 1.15, "ωB97M-V on a cluster": 0.65}, "agreement": "The slab's 3 methods with dispersion span 0.06 eV, or 12% of r²SCAN+rVV10's value.", "zero_point_term_to_add_eV": {"r²SCAN+rVV10": -0.02}}, {"quantity": "adsorption energy", "definition": "The energy of the adsorbed complex less that of the reactants apart. It's negative where the gas binds, before it reacts. Only places near the reacting sites were searched.", "eV": {"r²SCAN+rVV10": -0.67, "HSE06-D3(BJ)": -0.75, "rev-vdW-DF2": -0.58, "RPBE": 0.31, "ωB97M-V on a cluster": -0.75}, "agreement": "The slab's 3 methods with dispersion agree on the sign, and span 0.17 eV, or 25% of r²SCAN+rVV10's value. RPBE, without dispersion, has the opposite sign to r²SCAN+rVV10."}, {"quantity": "reaction energy", "definition": "The energy of the products apart less that of the reactants apart. It's negative where the step releases energy. The surface after was relaxed from this path's end, and may not be in its lowest form.", "eV": {"r²SCAN+rVV10": -2.45, "HSE06-D3(BJ)": -2.52, "rev-vdW-DF2": -2.33, "RPBE": -1.59, "ωB97M-V on a cluster": -2.62}, "agreement": "The slab's 3 methods with dispersion agree on the sign, and span 0.19 eV, or 8% of r²SCAN+rVV10's value. RPBE, without dispersion, has the same sign as r²SCAN+rVV10."}, {"quantity": "reaction energy to the lowest product found", "definition": "The same equation's energy, to the lowest product of a separate search over sites and conformers, which a learned potential proposed and DFT relaxed. No path to that product was calculated. This case's series take this value. Its route or site, before it relaxed: at an OH bonded to one Si, with that group's own hydrogen. In it O105 is bonded to Si81, Al113 and Al126; Al113 is bonded to O105, C114, C118 and C135; Al126 is bonded to O105, C131, C127 and C135. It's the lower of the two in r²SCAN+rVV10, but in RPBE the product of the plain reaction energy lies lower.", "eV": {"r²SCAN+rVV10": -2.7, "HSE06-D3(BJ)": -2.73, "rev-vdW-DF2": -2.53, "RPBE": -1.54}, "agreement": "The slab's 3 methods with dispersion agree on the sign, and span 0.20 eV, or 7% of r²SCAN+rVV10's value. RPBE, without dispersion, has the same sign as r²SCAN+rVV10."}, {"quantity": "reaction energy before anything leaves", "definition": "The energy of the path's end less that of the reactants apart.", "eV": {"r²SCAN+rVV10": -2.62, "HSE06-D3(BJ)": -2.67, "rev-vdW-DF2": -2.47, "RPBE": -1.26, "ωB97M-V on a cluster": -2.77}, "agreement": "The slab's 3 methods with dispersion agree on the sign, and span 0.20 eV, or 8% of r²SCAN+rVV10's value. RPBE, without dispersion, has the same sign as r²SCAN+rVV10."}, {"quantity": "desorption energy of what leaves", "definition": "The energy of the products apart less that of the path's end. It includes the surface's relaxation afterwards, and no barrier to it was searched for.", "eV": {"r²SCAN+rVV10": 0.17, "HSE06-D3(BJ)": 0.16, "rev-vdW-DF2": 0.14, "RPBE": -0.33, "ωB97M-V on a cluster": 0.16}, "agreement": "The slab's 3 methods with dispersion agree on the sign, and span 0.03 eV, or 18% of r²SCAN+rVV10's value. RPBE, without dispersion, has the opposite sign to r²SCAN+rVV10.", "zero_point_term_to_add_eV": {"r²SCAN+rVV10": -0.04}}], "notes": ["Where two minima follow each other on the path, the saddle between them wasn't located. They can differ in conformation or in bonding.", "No rate is given, since the barrier or the vibrations that were calculated don't support one.", "HSE06-D3(BJ)'s exact exchange is on VASP's coarser grid (PRECFOCK = Fast). "], "states": {"about": "All of these are r²SCAN+rVV10's, unless a key names another method. An atom's number is its place in the cell, and a bonded neighbour is any atom within about 1.3 times the sum of the covalent radii, which at a saddle can be a mere contact. Energies count from the surface before the step, with any arriving gas far away. An imaginary wavenumber is from DFT's curvature along a direction that the optimiser's model gave, so its size is roughly a lower limit. Stiff vibrations are the harmonic ones above 1300 cm⁻¹, of the atoms around the reacting bonds alone. A slab's gap and edges are those of the whole thin slab at its k-points, surface states and underside included, so they aren't the material's own. Where a molecule has no bound empty level, its LUMO is a state of its box. The dipole is the whole cell's, and is positive where its positive end is on top. Bader's charges are from VASP's smooth valence density, in basins that critic2 found, and in tests lay up to 0.23 e from those of our DFT code (about 6% of Si's, and 10% of H's). ", "in_order": [{"state": "the surface before the step", "is": "a minimum", "lengths_Å": {"O105–H109": 0.96, "H102–O105": 2.31, "O98–H102": 0.97}, "stiff_vibrations_per_cm": [3706, 3773], "bonded_neighbours_Å": {"O98": "H102 0.97, Si74 1.63", "H102": "O98 0.97", "O105": "H109 0.96, Si81 1.63", "H109": "O105 0.96"}, "bader_charges_e": {"O98": -1.5, "H102": 0.7, "O105": -1.49, "H109": 0.69}, "gap_eV": {"r²SCAN+rVV10": 6.71, "HSE06-D3(BJ)": 7.75}, "band_edges_from_the_vacuum_eV": {"r²SCAN+rVV10": {"highest_filled": -8.31, "lowest_empty": -1.6}, "HSE06-D3(BJ)": {"highest_filled": -9.2, "lowest_empty": -1.44}}, "dipole_e_Å": -0.1}, {"state": "the arriving gas", "is": "a molecule of Al₂C₆H₁₈", "lengths_Å": {"Al113–C122": 2.13, "Al126–C122": 2.12}, "stiff_vibrations_per_cm": [1436, 1441, 2988, 3038, 3100], "bonded_neighbours_Å": {"Al113": "C114 1.95, C118 1.96, C122 2.13, C135 2.13", "C122": "H124 1.09, H123 1.10, H125 1.10, Al126 2.12, Al113 2.13", "Al126": "C131 1.95, C127 1.95, C135 2.12, C122 2.12"}, "bader_charges_e": {"Al113": 2.29, "C122": -0.87, "Al126": 2.29}, "homo_lumo_gap_eV": {"r²SCAN+rVV10": 6.06, "HSE06-D3(BJ)": 6.38}}, {"state": "the adsorbed complex", "is": "a minimum off the path, the lowest that was found with the gas whole, which may lie at another site", "energy_eV": -0.67, "lengths_Å": {"Al113–C122": 2.15, "Al126–C122": 2.11, "C127–H111": 2.27, "H128–H111": 1.89}, "stiff_vibrations_per_cm": [1437, 1440, 2982, 3035, 3102, 3631, 3760], "bonded_neighbours_Å": {"H111": "O107 0.97", "Al113": "C114 1.95, C118 1.97, C135 2.11, C122 2.15", "C122": "H124 1.09, H125 1.10, H123 1.10, Al126 2.11, Al113 2.15", "Al126": "C131 1.95, C127 1.96, C135 2.11, C122 2.11", "C127": "H129 1.09, H128 1.10, H130 1.10, Al126 1.96", "H128": "C127 1.10"}, "bader_charges_e": {"H111": 0.66, "Al113": 2.29, "C122": -0.83, "Al126": 2.29, "C127": -0.66, "H128": -0.05, "sum over the atoms from the gas": 0.06}, "gap_eV": {"r²SCAN+rVV10": 5.2, "HSE06-D3(BJ)": 5.97}, "dipole_e_Å": 0.16}, {"state": "the path's start", "is": "a minimum", "energy_eV": -0.59, "lengths_Å": {"H109–C122": 5.06, "Al113–O98": 4.15, "O105–H109": 0.97, "Al113–C122": 2.11, "H102–O105": 2.38, "Al126–C122": 2.12, "O98–H102": 0.97}}, {"state": "saddle 1", "is": "a saddle", "energy_eV": -0.17, "lengths_Å": {"H109–C122": 3.44, "Al113–O98": 2.19, "O105–H109": 0.97, "Al113–C122": 2.51, "H102–O105": 2.5, "Al126–C122": 2.04, "O98–H102": 0.97}, "angles_deg": {"O105–H109–C122": 95, "Al113–C122–H109": 120, "Al126–C122–H109": 99, "C122–Al113–O98": 73, "H102–O98–Al113": 108}, "stiff_vibrations_per_cm": [1435, 1447, 2992, 3062, 3101, 3631, 3761], "bonded_neighbours_Å": {"O98": "H102 0.97, Si74 1.66, Al113 2.19", "H102": "O98 0.97", "O105": "H109 0.97, Si81 1.63", "H109": "O105 0.97", "Al113": "C114 1.96, C118 1.99, C135 2.19, C122 2.51, O98 2.19", "C122": "H125 1.09, H123 1.10, H124 1.10, Al126 2.04, Al113 2.51", "Al126": "C131 1.96, C127 1.99, C122 2.04, C135 2.11"}, "bader_charges_e": {"O98": -1.54, "H102": 0.7, "O105": -1.48, "H109": 0.68, "Al113": 2.32, "C122": -0.76, "Al126": 2.29}, "gap_eV": {"r²SCAN+rVV10": 4.62, "HSE06-D3(BJ)": 5.38}, "dipole_e_Å": -0.15}, {"state": "intermediate 1", "is": "a minimum", "energy_eV": -0.44, "lengths_Å": {"H109–C122": 2.73, "Al113–O98": 1.98, "O105–H109": 0.97, "Al113–C122": 3.61, "H102–O105": 3.04, "Al126–C122": 1.96, "O98–H102": 0.99}}, {"state": "intermediate 2", "is": "a minimum", "energy_eV": -0.7, "lengths_Å": {"H109–C122": 2.06, "Al113–O98": 1.97, "O105–H109": 0.97, "Al113–C122": 5.29, "H102–O105": 1.96, "Al126–C122": 1.99, "O98–H102": 0.99}, "stiff_vibrations_per_cm": [1458, 1468, 2975, 3046, 3056, 3371, 3626], "bonded_neighbours_Å": {"O98": "H102 0.99, Si74 1.67, Al113 1.97", "H102": "O98 0.99", "O105": "H109 0.97, Si81 1.63", "H109": "O105 0.97", "Al113": "C114 1.96, C118 1.97, C135 2.01, O98 1.97", "C122": "H124 1.10, H125 1.10, H123 1.10, Al126 1.99", "Al126": "C131 1.96, C127 1.98, C122 1.99, C135 2.47"}, "bader_charges_e": {"O98": -1.57, "H102": 0.72, "O105": -1.49, "H109": 0.67, "Al113": 2.31, "C122": -0.63, "Al126": 2.27}, "gap_eV": {"r²SCAN+rVV10": 4.74, "HSE06-D3(BJ)": 5.56}, "dipole_e_Å": -0.27}, {"state": "saddle 2", "is": "a saddle", "energy_eV": -0.28, "lengths_Å": {"H109–C122": 1.36, "Al113–O98": 1.92, "O105–H109": 1.28, "Al113–C122": 5.15, "H102–O105": 1.61, "Al126–C122": 2.12, "O98–H102": 1.04}, "angles_deg": {"O105–H109–C122": 168, "Al113–C122–H109": 42, "Al126–C122–H109": 72, "C122–Al113–O98": 69, "H102–O98–Al113": 112}, "imaginary_wavenumber_per_cm": 989, "bonded_neighbours_Å": {"O98": "H102 1.04, Si74 1.67, Al113 1.92", "H102": "O98 1.04", "O105": "Si81 1.61", "H109": "C122 1.36", "Al113": "O98 1.92, C114 1.95, C118 1.97, C135 2.05", "C122": "H125 1.09, H123 1.10, H124 1.10, H109 1.36, Al126 2.12", "Al126": "C131 1.95, C127 1.96, C122 2.12, C135 2.23"}, "bader_charges_e": {"O98": -1.58, "H102": 0.71, "O105": -1.48, "H109": 0.44, "Al113": 2.32, "C122": -0.61, "Al126": 2.29}, "gap_eV": {"r²SCAN+rVV10": 4.96, "HSE06-D3(BJ)": 5.7}, "dipole_e_Å": 0.19}, {"state": "the path's end", "is": "a minimum", "energy_eV": -2.62, "lengths_Å": {"H109–C122": 1.09, "Al113–O98": 1.75, "O105–H109": 2.85, "Al113–C122": 5.03, "H102–O105": 0.98, "Al126–C122": 3.93, "O98–H102": 4.0}, "bonded_neighbours_Å": {"O98": "Si74 1.57, Al113 1.75", "H102": "O105 0.98", "O105": "H102 0.98, Si81 1.68, Al126 1.97", "H109": "C122 1.09", "Al113": "O98 1.75, C114 1.96, C118 1.96, C135 2.29", "C122": "H123 1.09, H109 1.09, H125 1.09, H124 1.09", "Al126": "C131 1.96, C127 1.97, C135 2.02, O105 1.97"}, "bader_charges_e": {"O98": -1.64, "H102": 0.71, "O105": -1.55, "H109": 0.02, "Al113": 2.34, "C122": 0.05, "Al126": 2.31}, "gap_eV": {"r²SCAN+rVV10": 4.64, "HSE06-D3(BJ)": 5.45}, "dipole_e_Å": -0.04, "other_bonds_since_the_reactants": "O105–Al126 formed"}, {"state": "the surface after the step", "is": "a minimum", "lengths_Å": {"Al113–O98": 1.75, "H102–O105": 0.97, "O98–H102": 3.91}, "stiff_vibrations_per_cm": [3606], "bonded_neighbours_Å": {"O98": "Si74 1.58, Al113 1.75", "H102": "O105 0.97", "O105": "H102 0.97, Si81 1.68, Al126 1.97", "Al113": "O98 1.75, C114 1.96, C118 1.96, C135 2.31", "Al126": "C131 1.95, C127 1.97, C135 2.02, O105 1.97"}, "bader_charges_e": {"O98": -1.64, "H102": 0.72, "O105": -1.55, "Al113": 2.33, "Al126": 2.31}, "gap_eV": {"r²SCAN+rVV10": 4.69, "HSE06-D3(BJ)": 5.49}, "band_edges_from_the_vacuum_eV": {"r²SCAN+rVV10": {"highest_filled": -6.22, "lowest_empty": -1.53}, "HSE06-D3(BJ)": {"highest_filled": -6.85, "lowest_empty": -1.37}}, "dipole_e_Å": -0.02, "other_bonds_since_the_reactants": "O105–Al126 formed"}, {"state": "the leaving gas", "is": "a molecule of CH₄", "lengths_Å": {"H109–C122": 1.09}, "bonded_neighbours_Å": {"H109": "C122 1.09", "C122": "H124 1.09, H109 1.09, H123 1.09, H125 1.09"}, "bader_charges_e": {"H109": -0.01, "C122": 0.05}, "homo_lumo_gap_eV": {"r²SCAN+rVV10": 9.67, "HSE06-D3(BJ)": 10.15}}]}, "structures": {"about": "Positions in Å of the reacting groups and the atoms that hold them, with the vacuum along +z. The slab is periodic in its plane, so two bonded atoms may be printed a cell apart. The minima and saddles are r²SCAN+rVV10's.", "the path's start": "Si74 1.23 10.67 12.33; Si81 5.01 12.22 12.74; O98 1.40 11.41 13.78; H102 2.29 11.45 14.16; O105 4.67 11.47 14.15; H109 4.98 10.56 14.24; Al113 -1.26 9.76 16.51; C114 -2.49 8.23 16.66; H115 -2.24 7.60 17.52; H116 -3.54 8.52 16.77; H117 -2.39 7.57 15.79; C118 -1.75 11.50 15.72; H119 -0.99 11.82 14.99; H120 -1.81 12.28 16.49; H121 -2.71 11.45 15.20; C122 0.39 8.87 15.55; H123 1.41 9.07 15.18; H124 0.31 7.78 15.69; H125 -0.19 9.10 14.64; Al126 1.18 9.74 17.31; C127 2.04 11.46 16.94; H128 1.37 12.18 16.45; H129 2.94 11.37 16.32; H130 2.37 11.94 17.87; C131 2.10 8.28 18.22; H132 2.47 8.59 19.21; H133 1.46 7.41 18.37; H134 2.97 7.94 17.65; C135 -0.57 10.09 18.49; H136 -1.54 10.61 18.55; H137 0.08 10.79 19.01; H138 -0.66 9.19 19.11", "saddle 1": "Si74 1.19 10.60 12.39; Si81 5.05 12.28 12.74; O98 1.32 11.07 13.97; H102 2.23 11.26 14.27; O105 4.71 11.52 14.14; H109 5.10 10.64 14.28; Al113 0.15 10.52 15.73; C114 -0.79 8.86 15.26; H115 -0.41 7.97 15.76; H116 -1.85 8.98 15.55; H117 -0.79 8.65 14.18; C118 -0.91 12.19 15.49; H119 -0.43 12.87 14.78; H120 -1.04 12.74 16.43; H121 -1.90 11.91 15.12; C122 2.38 9.38 15.96; H123 3.36 9.59 15.51; H124 2.52 8.56 16.67; H125 1.80 8.93 15.15; Al126 2.18 10.85 17.37; C127 2.40 12.68 16.62; H128 1.58 12.98 15.96; H129 3.34 12.77 16.07; H130 2.43 13.41 17.44; C131 3.21 10.35 18.95; H132 2.99 11.00 19.81; H133 3.02 9.32 19.27; H134 4.29 10.44 18.77; C135 0.16 10.56 17.92; H136 -0.89 10.41 17.64; H137 0.12 11.45 18.55; H138 0.39 9.69 18.55", "saddle 2": "Si74 1.31 10.66 12.34; Si81 4.95 12.36 12.76; O98 1.81 11.16 13.85; H102 2.83 11.33 13.95; O105 4.40 11.65 14.10; H109 5.10 11.70 15.17; Al113 0.94 10.98 15.55; C114 0.67 9.06 15.79; H115 1.58 8.47 15.61; H116 0.32 8.81 16.80; H117 -0.09 8.68 15.09; C118 -0.60 12.20 15.55; H119 -0.28 13.17 15.13; H120 -0.97 12.38 16.56; H121 -1.43 11.80 14.96; C122 6.02 11.59 16.16; H123 6.63 11.17 15.35; H124 6.67 12.37 16.59; H125 5.91 10.79 16.90; Al126 4.47 12.87 16.83; C127 4.35 14.56 15.85; H128 4.09 14.45 14.79; H129 5.29 15.13 15.86; H130 3.61 15.22 16.32; C131 4.74 12.87 18.76; H132 3.97 13.47 19.27; H133 4.71 11.87 19.20; H134 5.71 13.31 19.04; C135 2.54 11.80 16.54; H136 2.26 12.01 17.57; H137 2.57 12.66 15.86; H138 3.27 11.01 16.39", "the path's end": "Si74 1.12 10.56 12.35; Si81 5.11 12.21 12.73; O98 1.04 11.21 13.79; H102 4.95 10.46 14.15; O105 4.94 11.43 14.22; H109 7.65 11.04 15.02; Al113 0.56 11.12 15.46; C114 0.26 9.30 16.11; H115 0.96 8.57 15.69; H116 0.33 9.21 17.20; H117 -0.75 8.96 15.84; C118 -0.69 12.55 15.98; H119 -0.35 13.51 15.58; H120 -0.82 12.66 17.06; H121 -1.68 12.29 15.57; C122 8.43 11.77 15.20; H123 9.14 11.75 14.37; H124 7.99 12.76 15.29; H125 8.95 11.52 16.13; Al126 4.60 12.19 16.00; C127 4.91 14.10 15.67; H128 4.42 14.47 14.76; H129 5.96 14.39 15.58; H130 4.50 14.69 16.50; C131 5.65 11.08 17.22; H132 5.19 11.08 18.22; H133 5.68 10.03 16.90; H134 6.69 11.40 17.35; C135 2.63 11.78 16.16; H136 2.29 11.95 17.18; H137 2.21 12.47 15.42; H138 2.62 10.72 15.88"}, "run_times": ["search for the step's paths with the learned potential PET-MAD and D3(BJ) (138 atoms): 11,685 s on 16 vCPUs (AMD EPYC).", "first guesses at the step's saddles with the learned potential PET-MAD and D3(BJ) (138 atoms): 814 s on 16 vCPUs (AMD EPYC).", "searches for saddles and their ends with a learned potential, and not DFT, 3 runs (138 atoms): 45 to 454 s each on one shared H100.", "relaxations with a learned potential, and not DFT, 2 runs (133 to 138 atoms): 36 to 46 s each on one shared H100.", "checks of the proposed structures with the learned potential PET-MAD and D3(BJ), 2 runs (138 atoms): 43 to 416 s each on 8 vCPUs (Intel Xeon).", "search for the lowest product with the learned potential PET-MAD and D3(BJ) (138 atoms): 1,303 s on 16 vCPUs (AMD EPYC).", "single points of a molecule or a capped cluster in HSE06-D3(BJ), ωB97M-V, r²SCAN+rVV10, in a triple-zeta basis, in PySCF, 3 runs (5 to 26 atoms): 9 to 194 s each on 8 vCPUs (AMD EPYC, Intel Xeon).", "single points of a molecule or a capped cluster in HSE06-D3(BJ), ωB97M-V, r²SCAN+rVV10, in a triple-zeta basis, in PySCF, 6 runs (33 to 38 atoms): 260 to 379 s each on 16 vCPUs (AMD EPYC, Intel Xeon)."]}